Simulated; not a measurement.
{"material": "amorphous Si₆₂N₃₈ at 2.332 g/cm³", "nominal_atomic_percent": {"N": 38.0, "Si": 62.0}, "how_its_cells_were_made": "Learned potentials (NEPs) cooled 6 melts of about 100 atoms (starting temperature 3200 to 3700 K) at 5.7 to 23 K/ps, at the stated density. Of several coolings of each, the amorphous one of lowest energy was annealed by the learned potential PET-MAD. The amorphous ones were 6 from NEP89. VASP, in r²SCAN+rVV10 without spin, then relaxed each glass's atoms at 0 K. Springs hindered gas molecules from forming while it was hot. The density is an input. So fast a quench leaves far more dangling bonds than a real film has, and the composition may really crystallise or unmix.", "cell": "Number 1 of 6. One cell's values scatter about the glass's.", "atoms_in_the_cell": {"N": 38, "Si": 62}, "structure": {"method": "A learned potential's quench, last relaxed in r²SCAN+rVV10 by our DFT code.", "cubic_cell_side_angstrom": 11.742, "positions_angstrom": {"N": [[0.62, 7.83, 5.69], [3.77, 11.08, 8.53], [2.32, 1.2, 7.0], [3.71, 11.2, 2.53], [0.85, 7.7, 11.48], [1.82, 0.94, 1.08], [10.26, 4.26, 4.11], [0.28, 2.7, 8.48], [6.56, 9.8, 11.26], [11.25, 10.5, 5.54], [1.61, 5.43, 4.19], [0.83, 5.32, 10.02], [10.79, 9.65, 11.09], [8.65, 9.26, 9.28], [3.95, 11.18, 5.51], [10.19, 7.15, 10.12], [2.62, 3.48, 0.02], [1.41, 9.97, 1.22], [3.71, 11.04, 11.46], [0.26, 2.44, 5.51], [0.82, 5.34, 1.21], [2.21, 1.17, 9.95], [10.32, 7.27, 1.11], [0.3, 2.91, 11.24], [2.15, 0.98, 4.1], [0.84, 7.68, 2.72], [0.64, 7.87, 8.58], [3.39, 4.86, 2.2], [1.03, 3.11, 2.9], [0.48, 5.44, 7.21], [9.96, 7.33, 7.29], [1.77, 10.06, 7.06], [9.96, 1.95, 3.46], [1.83, 9.85, 4.15], [1.58, 10.08, 10.03], [11.1, 10.44, 8.37], [2.6, 3.68, 8.34], [3.8, 2.25, 2.24]], "Si": [[0.21, 6.97, 10.02], [7.67, 4.61, 2.06], [9.97, 10.37, 9.69], [1.95, 2.07, 5.45], [9.1, 6.58, 2.16], [7.59, 11.35, 4.69], [4.36, 4.97, 3.64], [4.83, 0.89, 2.63], [6.39, 6.06, 3.56], [7.08, 4.44, 10.0], [11.18, 2.01, 6.98], [9.27, 4.18, 9.15], [11.73, 7.04, 7.16], [2.93, 11.15, 4.09], [3.01, 11.29, 7.0], [2.7, 11.15, 1.13], [9.4, 0.74, 10.55], [7.52, 3.45, 5.61], [0.57, 6.82, 4.26], [0.29, 6.98, 1.22], [5.49, 2.44, 6.32], [9.12, 7.56, 8.81], [3.91, 4.21, 7.28], [1.68, 4.71, 2.59], [5.47, 11.2, 11.21], [5.87, 5.4, 7.93], [9.34, 0.36, 3.17], [2.76, 4.44, 5.23], [9.01, 2.73, 7.22], [6.88, 9.25, 9.6], [7.06, 5.73, 5.86], [0.87, 9.59, 8.52], [0.95, 9.54, 5.63], [3.95, 3.6, 1.14], [1.02, 4.52, 8.44], [6.27, 3.51, 0.41], [10.7, 11.38, 6.96], [6.44, 1.09, 0.89], [8.55, 0.02, 1.0], [2.83, 11.26, 9.98], [5.32, 0.51, 4.94], [1.99, 2.06, 8.48], [8.96, 7.14, 5.85], [1.14, 4.42, 11.49], [7.39, 8.11, 2.64], [0.74, 9.43, 11.42], [8.85, 3.31, 3.66], [8.46, 9.09, 4.46], [10.88, 2.6, 10.02], [1.75, 1.98, 11.45], [11.34, 2.93, 3.98], [7.87, 2.11, 9.41], [8.46, 0.35, 6.7], [6.88, 6.9, 9.39], [5.48, 11.09, 8.9], [7.82, 9.42, 0.68], [0.82, 9.41, 2.78], [10.52, 10.23, 3.93], [6.6, 1.01, 7.86], [2.13, 1.81, 2.58], [9.78, 8.23, 11.5], [10.17, 5.99, 4.16]]}}, "density": {"method": "It's an input.", "g_per_cm3": 2.33}, "pressure": {"method": "The static pressure at that density, in r²SCAN+rVV10 by our DFT code.", "known_error": "It was within 1.5 GPa of VASP's in 19 films. It depends on the quench, and isn't a prediction of a deposited film's stress.", "gpa": -3.5}, "thermal_conductivity": {"method": "Calculated by the harmonic theory of Allen and Feldman, in r²SCAN+rVV10 without spin, by our plane-wave PAW DFT code. That relaxed the cell's atoms again at its volume, to 0.003 eV/Å, and found its force constants by perturbation theory, at 500 eV and the k-point (¼, ¼, ¼). They were interpolated to 4×4×4 wavevectors. The long-ranged forces of the Born charges are left out in this cell, where the filled and empty levels at that k-point, which may be a defect's, lie within 0.5 eV, and the levels there are smeared by 0.05 eV. A mode's diffusivity sums its couplings to the others by the heat flux, and we gave that sum's delta function a Gaussian's standard deviation of 1.4 meV, which is four spacings of the lower half of the modes. The modes have Bose–Einstein statistics, and the structure is frozen at every temperature. Anharmonicity, the long free paths of sound waves, any electrons' heat and a film's interfaces are left out.", "known_error": "It failed its check, and can read far too low. For 17 films of silicon nitride, silicon and carbon at room temperature, it gave a median 0.7 of the measured value, and 0.4 to 1.0 for eight in ten. It told them apart no better than one constant does. Hydrogenated silicon came out at a third of the measured value, and a bulk diamond-like carbon at under a tenth. Three carbon films read 0.8 to 1.5 at room temperature, and 0.4 to 0.9 at 100 K.", "cautions": ["Some of these results are doubtful; see the notes after them."], "at_300_k_w_per_m_k": 0.897, "along_x_y_and_z_at_300_k_w_per_m_k": [0.679, 0.866, 1.15], "by_temperature_w_per_m_k": {"100 K": 0.41, "150 K": 0.606, "200 K": 0.741, "250 K": 0.832, "300 K": 0.897, "400 K": 0.978, "500 K": 1.02, "600 K": 1.05}, "notes_on_the_results": {"cautions": ["In this cell, halving or doubling the Gaussian changes the value at 100 K by 14%."]}}, "notes_on_the_results": {"remarks": ["The cells that count have small voids, as 3% of their volume lies over 2.5 Å from any atom."]}, "run_times": ["r²SCAN+rVV10 relaxation, perturbation theory and Allen–Feldman sums in our DFT code (100 atoms): 630 s on 16 vCPUs (AMD EPYC)."]}